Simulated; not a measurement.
{"property": "how strain changes a hop's barrier", "host": "rhombohedral LaAlO3", "formula": "LaAlO3", "defect": "an interstitial W", "symbol": "W_i", "method": "Plane-wave PAW DFT, in a supercell of 160 sites with one k-point away from Γ, Gaussian smearing of 0.01 eV and no symmetry, at 0 K and without vibrations, dispersion or spin–orbit coupling. The starts are the lowest form and the highest saddle of the lowest path for long-range travel that a search with elastic bands had found in r²SCAN, without strain and with an older build. r²SCAN relaxed the atoms to 0.005 eV/Å without strain, and to 0.01 at each strain of the series. The saddle, to twice those forces, came from a minimum-mode search that tested its curvature and order once but not its ends, and was mostly followed by relaxations across that mode and our own Newton steps along it. HSE06 and PBEsol each moved the atoms again, without strain. Each method has its own lattice and elastic constants, and its cutoff's middle is 570 eV in r²SCAN, 510 eV in HSE06 and 510 eV in PBEsol. Each relaxed cell was searched for lower electronic states, with an open shell's net spin held. A strained one starts from the unstrained structure and magnetic order, so another form may come lower under strain. Dipoles come from the stress less the perfect supercell's, averaged over the defect's own symmetry. Charged formation energies have Kumagai and Oba's correction, with r²SCAN's static permittivity and its slope in the strain. Their dipoles take the band edge's own slope, in place of the program's estimated offset. A barrier is a plain difference of energies.", "known_error": "This kind missed its check against measurements. The main methods missed five measured migration volumes, all small, by 93% of their mean size on average. Only one was in a host with a gap, germanium, where r²SCAN has the right sign but over twice the size. No saddle's anisotropy was checked. A migration volume can depend on the supercell's size, mostly in oxides and Ge. In r²SCAN a larger supercell changed 13 of 77 migration volumes by over 10% and 0.5 Å³, with a median of 19% among those. Ten of them were among the 32 in oxides, and two among the five in Ge.", "definitions": "Strain and stress are positive in tension. The conventional cell's a lies along x and its b in the plane of x and y, and tensors are listed as xx, yy, zz, yz, xz and xy. The elastic dipole is minus the formation energy's slope in the strain, with the atoms' chemical potentials fixed. The relaxation volume is that energy's slope in the pressure, where 1 Å³ is 6.24 meV/GPa. It's the crystal's change of volume at a fixed number of sites. An atom's listed neighbours are only its nearest, and may leave out bonds that are over about a tenth longer. A charged defect's values depend on where its electrons go, and have the Fermi level tied to the valence band's top unless they name the conduction band. Where a strain splits either edge, dipoles and slopes take its mean. The barrier is the saddle's energy over the lowest form's, which needn't lie beside it, and leaves out the defect's formation. The migration dipole is the saddle's less the mean over the lowest form's orientations, and a positive migration volume means that pressure raises the barrier. Under biaxial strain the crystal is a film on the named plane with a free face, and under uniaxial stress a bar along the named direction with free sides, both by linear elasticity. Slopes are for the printed orientation under each equivalent plane or direction. The series takes at each sign the one that lowers the energy most, as if the defect could turn, and does so for the form and the saddle separately, so it gives the easiest copy of this hop, which needn't be enough for long-range travel. The barrier's slopes hold only while a strain splits the lowest form's orientations by less than kT.", "notes": ["This host's stress is far from linear in a strain of 1%, so its elastic constants, and the volumes and slopes that rest on them, are rough.", "By the search, a change of spin on the way could lower the barrier.", "Another path's top lay within 0.15 eV of this saddle, and could come lower under strain.", "This charge needn't be the stable one at a given Fermi level.", "Without strain, one such path runs only along one line, or any equivalent one, and the search found none as low that spreads further.", "All the methods share a supercell and k-point that needn't have the host's symmetry. Where an unpaired electron has nearly equal orbitals to choose from, that can pick one or turn the dipole.", "The series has no value for the lowest form at a biaxial strain of -2%, a biaxial strain of -1% and a uniaxial strain of -1%, since the whole supercell distorted, so the strained host may not be stable around it.", "At a uniaxial strain of -1% in r²SCAN, the saddle may have changed its form, as its energy is 16 meV higher than the stresses account for.", "At a uniaxial strain of +1% in r²SCAN, the saddle may have changed its form, as its energy is 17 meV higher than the stresses account for.", "The series has no value for the saddle at a biaxial strain of -2%, since its run didn't finish."], "host_crystal": {"space_group": "R-3c", "a_b_c_Å": {"r²SCAN": [5.369, 5.369, 13.111], "HSE06": [5.359, 5.359, 13.07], "PBEsol": [5.354, 5.354, 13.05]}, "volume_per_atom_Å3": {"r²SCAN": 10.91, "HSE06": 10.83, "PBEsol": 10.8}, "bulk_modulus_GPa": {"r²SCAN": 200, "HSE06": 200, "PBEsol": 195}, "elastic_constants_in_r²SCAN_GPa": {"C11": 335, "C12": 164, "C13": 95, "C14": 47, "C24": -47, "C33": 427, "C44": 114, "C56": 47, "C66": 86}, "band_gap_eV": {"r²SCAN": 4.39, "HSE06": 5.46, "PBEsol": 3.94}, "gap_under_pressure_meV_per_GPa": {"r²SCAN": -5.9, "HSE06": -9.1, "PBEsol": -7.3}}, "lowest_form": {"charge": 2, "net_spin_μB": 2, "structure_in_r²SCAN": {"point_group_within_0.04_Å": "-1", "in_words": "One W lies between the sites, with 4 O at 1.97 Å, 2 La at 2.60 Å and 4 Al at 2.81 to 2.82 Å. The host's other largest moves are La by 0.71 Å and La by 0.71 Å. The largest moments, in μB, are 1.22 on W, 0.11 on La and 0.11 on La.", "nearest_atoms_Å": ["W 0.00 0.00 0.00", "O 1.47 0.76 -1.07", "O 0.08 1.56 1.20", "O -1.47 -0.76 1.07", "O -0.08 -1.56 -1.20", "La -1.83 1.09 -1.50", "La 1.83 -1.09 1.50", "Al 1.40 2.44 0.00", "Al -1.41 0.81 2.29", "Al 1.41 -0.81 -2.29", "Al -1.40 -2.44 0.00"]}, "Bader_charges_and_volumes_in_r²SCAN": "W +1.55 e and 12.2 Å³; the perfect host's Al +2.60 e and 3.0 Å³; the perfect host's La +2.14 e and 16.6 Å³; the perfect host's O -1.58 e and 11.6 Å³", "elastic_dipole_eV": {"r²SCAN": [34.7, 33.0, 39.6, -3.4, 6.2, -1.4], "HSE06": [33.5, 33.4, 41.0, -3.7, 6.6, -0.5], "PBEsol": [30.7, 32.4, 39.8, -2.5, 5.0, 0.9]}, "relaxation_volume_Å3": {"r²SCAN": 28.5, "HSE06": 28.7, "PBEsol": 28.1}, "relaxation_volume_with_the_Fermi_level_at_the_conduction_band_Å3": {"r²SCAN": 26.6, "HSE06": 25.8, "PBEsol": 25.7}}, "saddle": {"charge": 2, "net_spin_μB": 2, "structure_in_r²SCAN": {"point_group_within_0.04_Å": "1", "in_words": "One W lies between the sites, with 5 O at 1.92 to 2.33 Å, 1 La at 2.35 Å, 1 Al at 2.49 Å and 1 Al at 2.65 Å. The host's other largest moves are La by 0.81 Å, O by 0.54 Å, O by 0.40 Å and Al by 0.34 Å. The largest moments, in μB, are 1.16 on W, 0.20 on La, 0.12 on O and 0.10 on O.", "nearest_atoms_Å": ["W 0.00 0.00 0.00", "O -1.77 -0.67 0.31", "O 0.12 2.00 0.19", "O -0.10 -0.87 -1.94", "O 0.01 0.35 2.22", "O 0.23 -2.32 0.19", "La 2.27 -0.54 0.34", "Al -1.37 1.42 1.51", "Al -1.37 -2.06 -0.95", "O 4.42 -0.35 0.22"]}, "Bader_charges_and_volumes_in_r²SCAN": "W +1.41 e and 12.2 Å³", "elastic_dipole_eV": {"r²SCAN": [51.1, 28.7, 25.0, 2.5, 2.7, -0.8], "HSE06": [50.8, 28.0, 25.0, 2.2, 2.5, -0.2], "PBEsol": [48.5, 25.4, 24.1, 2.6, 1.6, 0.0]}, "relaxation_volume_Å3": {"r²SCAN": 28.1, "HSE06": 27.9, "PBEsol": 27.0}, "relaxation_volume_with_the_Fermi_level_at_the_conduction_band_Å3": {"r²SCAN": 26.2, "HSE06": 24.9, "PBEsol": 24.6}}, "hop": {"largest_moves_between_its_ends": "W by (0.0, -0.8, 1.1) Å", "barrier_eV": {"r²SCAN": 1.6, "HSE06": 1.57, "PBEsol": 1.32}, "migration_dipole_eV": {"r²SCAN": [17.3, -5.1, -14.6, 2.5, 2.7, -0.8], "HSE06": [17.4, -5.4, -16.0, 2.2, 2.5, -0.2], "PBEsol": [17.0, -6.1, -15.6, 2.6, 1.6, 0.0]}, "migration_volume_Å3": {"r²SCAN": -0.4, "HSE06": -0.8, "PBEsol": -1.0}, "slopes_of_the_barrier": {"meV_per_%_of_biaxial_strain": {"(0 0 1)": {"r²SCAN": -187, "HSE06": -192, "PBEsol": -184}}, "meV_per_%_of_strain_under_uniaxial_stress": {"[1 0 0]": {"r²SCAN": -200, "HSE06": -206, "PBEsol": -201}, "[1 1 0]": {"r²SCAN": 63, "HSE06": 56, "PBEsol": 78}, "[0 1 0]": {"r²SCAN": 11, "HSE06": 24, "PBEsol": 52}}}, "classical_rates_with_an_assumed_prefactor_of_1e13_per_s": {"at_400_°C": {"log10_of_hops_per_s": {"r²SCAN": 1.0, "HSE06": 1.3, "PBEsol": 3.1}, "factor_at_1_GPa_of_pressure": {"r²SCAN": 1.0, "HSE06": 1.1, "PBEsol": 1.1}, "range_of_the_methods_in_decades": 2.1}}}, "agreement_of_the_methods": "Each of the defect's volumes and slopes has 3 methods. Of the 9 that aren't close to zero, they agree on every sign, and their range is a median 4% of the largest size.", "series_in_r²SCAN": {"hydrostatic_pressure": {"volume_change_%": [-1.5, 0.0, 1.5], "pressure_GPa": [3.11, 0.0, -2.89], "lowest_form": {"mean_distance_from_W_to_its_4_nearest_O_Å": [1.965, 1.97, 1.975]}, "saddle": {"mean_distance_from_W_to_its_3_nearest_O_Å": [2.017, 2.02, 2.023]}, "barrier_eV": [1.588, 1.597, 1.601]}, "biaxial_strain_on_(0 0 1)": {"strain_%": [-2.0, -1.0, 0.0, 1.0, 2.0], "stress_GPa": [-9.87, -4.75, 0.0, 4.41, 8.51], "volume_change_per_unit_strain": 1.56, "lowest_form": {"mean_distance_from_W_to_its_4_nearest_O_Å": [null, null, 1.97, 1.975, 1.98]}, "saddle": {"mean_distance_from_W_to_its_3_nearest_O_Å": [null, 2.015, 2.02, 2.023, 2.025]}, "barrier_eV": [null, null, 1.597, 1.418, 1.256]}, "uniaxial_stress_along_[1 0 0]_unless_another_is_named": {"strain_%": [-1.0, 0.0, 1.0], "stress_GPa": [-2.92, 0.0, 3.09], "volume_change_per_unit_strain": 0.35, "lowest_form": {"direction": [null, null, "[0 1 0]"], "mean_distance_from_W_to_its_4_nearest_O_Å": [null, 1.97, 1.97]}, "saddle": {"direction": ["[1 1 0]", null, "[1 0 0]"], "mean_distance_from_W_to_its_3_nearest_O_Å": [2.013, 2.02, 2.023]}, "barrier_eV": [null, 1.597, 1.456]}}, "run_times": ["r²SCAN relaxation and search for lower states of the perfect supercell, in the DFT code (160 atoms): 339 s on 8 vCPUs (AMD EPYC).", "r²SCAN relaxation and search for lower states, in the DFT code (161 atoms): 569 s on 8 vCPUs (AMD EPYC 9755).", "r²SCAN relaxations and searches for lower states under strain of the perfect supercell, in the DFT code, 5 runs (160 atoms): 477 to 950 s each on 8 vCPUs (AMD EPYC).", "r²SCAN relaxations and searches for lower states under strain, in the DFT code (161 atoms): 3,914 s on 8 vCPUs (AMD EPYC 9755).", "r²SCAN saddle search and search for lower states, in the DFT code (161 atoms): 3,472 s on 8 vCPUs (AMD EPYC 9755).", "r²SCAN saddle searches and searches for lower states under strain, in the DFT code (161 atoms): 11,673 s on 8 vCPUs (Intel Xeon).", "HSE06 relaxation and search for lower states of the perfect supercell, in the DFT code (160 atoms): 37 s on one H200.", "HSE06 relaxation and search for lower states, in the DFT code (161 atoms): 35 s on one H100.", "HSE06 saddle search and search for lower states, in the DFT code (161 atoms): 216 s on one H100.", "PBEsol relaxation and search for lower states of the perfect supercell, in the DFT code (160 atoms): 165 s on 8 vCPUs (AMD EPYC).", "PBEsol relaxation and search for lower states, in the DFT code (161 atoms): 348 s on 8 vCPUs (AMD EPYC 9755).", "PBEsol saddle search and search for lower states, in the DFT code (161 atoms): 1,811 s on 8 vCPUs (AMD EPYC 9755)."]}